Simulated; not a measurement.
{"formula": "Ca3Si2O6(OH)2·2H2O", "space_group": "Cc", "property": "relaxed structure and formation energy", "method": {"name": "r²SCAN", "program": "dft", "known_error": "On oxides and halides in our tests, it missed measured formation enthalpies by 0.07 eV per atom and volumes by 1% on average. Its competing phases and elements may have used any of our builds. Put on one zero, their energies agreed within 0.13 meV per atom in nine of ten, but about one magnetic run in fifty ended in another state."}, "notes": ["The hull is built from a list of measured and predicted phases of these elements, in the same method. Most of those were relaxed by a learned potential and then loosely by DFT, which in a few left the potential's cell as it was.", "The formation energy leaves out zero-point energy, which matters with so much hydrogen.", "A label such as Ca1 counts that element's sites, in the structure's order.", "Our list of phases has no other structure of this formula, so none was compared.", "The gap in r²SCAN is typically 20 to 30% too narrow, by our tests."], "structure": {"cell": {"a": 16.213, "b": 5.627, "c": 11.609, "beta": 126.35}, "sites": [["Ca", "4a", 0, 0.2001, 0], ["Ca", "4a", 0.1189, 0.2193, 0.8214], ["Ca", "4a", 0.1836, 0.2877, 0.5786], ["H", "4a", 0.298, 0.3005, 0.1578], ["H", "4a", 0.3267, 0.367, 0.0539], ["H", "4a", 0.3234, 0.155, 0.5223], ["H", "4a", 0.3497, 0.0225, 0.7887], ["H", "4a", 0.4062, 0.2624, 0.9519], ["H", "4a", 0.4376, 0.1127, 0.0851], ["Si", "4a", 0.2223, 0.2315, 0.2889], ["Si", "4a", 0.4739, 0.1971, 0.7893], ["O", "4a", 0.0346, 0.0599, 0.3691], ["O", "4a", 0.044, 0.477, 0.8939], ["O", "4a", 0.15, 0.0153, 0.1835], ["O", "4a", 0.1625, 0.4804, 0.2271], ["O", "4a", 0.246, 0.1554, 0.4455], ["O", "4a", 0.2678, 0.3592, 0.0575], ["O", "4a", 0.3309, 0.2317, 0.3107], ["O", "4a", 0.3644, 0.1944, 0.7764], ["O", "4a", 0.4367, 0.718, 0.5543], ["O", "4a", 0.4415, 0.1584, 0.6293]], "relaxed_in": "r²SCAN", "before_relaxation": {"source": "a measured one from the Crystallography Open Database", "space_group": "Cc", "cell": {"a": 16.278, "b": 5.632, "c": 11.662, "beta": 126.49}, "sites": [["Ca", "4a", 0, 0.2001, 0], ["Ca", "4a", 0.117, 0.2217, 0.8192], ["Ca", "4a", 0.1848, 0.287, 0.5799], ["H", "4a", 0.3146, 0.3, 0.1629], ["H", "4a", 0.3296, 0.39, 0.0579], ["H", "4a", 0.3366, 0.165, 0.5309], ["H", "4a", 0.3616, 0.01, 0.7879], ["H", "4a", 0.4076, 0.275, 0.9519], ["H", "4a", 0.4716, 0.145, 0.0999], ["Si", "4a", 0.2222, 0.2307, 0.2898], ["Si", "4a", 0.4737, 0.1987, 0.7897], ["O", "4a", 0.0342, 0.0582, 0.3691], ["O", "4a", 0.0437, 0.4791, 0.8943], ["O", "4a", 0.1497, 0.0159, 0.1848], ["O", "4a", 0.1636, 0.48, 0.2284], ["O", "4a", 0.2459, 0.1589, 0.4461], ["O", "4a", 0.2664, 0.3568, 0.0575], ["O", "4a", 0.3303, 0.2282, 0.3113], ["O", "4a", 0.3639, 0.1953, 0.7745], ["O", "4a", 0.4377, 0.7196, 0.5544], ["O", "4a", 0.4423, 0.1594, 0.6308]]}}, "values": {"formation_energy_eV_per_atom": -2.347, "energy_above_hull_meV_per_atom": 0, "cohesive_energy_eV_per_atom": 5.11, "band_gap_eV": 5.46, "gap_is_direct": false, "least_direct_gap_eV": 5.52, "density_g_per_cm3": 2.67, "volume_Å3_per_atom": 10.15, "magnetic_order": "none", "dimensions_of_bonding": 3, "is_polar": true, "nearest_neighbours_Å": {"H–O": 0.98, "Si–O": 1.61, "Ca–O": 2.31}, "neighbours": {"Ca1": "7 O (5 at 2.31 to 2.40 and 2 at 2.78 to 2.85 Å)", "Ca2": "7 O at 2.34 to 2.73 Å", "Ca3": "7 O at 2.34 to 2.54 Å", "H1, H3, H4 and H6": "1 O at 1.01 to 1.03 Å, facing 1 O at 1.52 to 1.60 Å (O–H···O 171 to 178°)", "H2 and H5": "1 O at 0.98 to 0.99 Å, facing 1 O at 1.77 to 1.85 Å (O–H···O 162 to 172°)", "Si1 and Si2": "4 O at 1.61 to 1.69 Å [SiO₄ tetrahedron, angles 103 to 116°]", "O1, O2 and O3": "1 Si at 1.62 to 1.63 Å and 3 Ca at 2.32 to 2.54 Å", "O4": "1 Si at 1.61 Å and 3 Ca (2 at 2.34 and 1 at 2.85 Å)", "O5": "1 H at 1.02 Å, 1 Si at 1.68 Å and 2 Ca at 2.41 and 2.69 Å", "O6 and O9": "2 H at 0.98 to 1.01 Å (102 to 104° apart) and 2 Ca at 2.47 to 2.78 Å (Ca–O–Ca 88 to 97°)", "O7 and O10": "1 H at 1.52 to 1.55 Å (bonded to another atom), 1 Si at 1.62 Å and 1 Ca at 2.31 to 2.34 Å", "O8": "1 H at 1.03 Å, 1 Si at 1.69 Å and 1 Ca at 2.48 Å"}, "shortest_distances_of_other_pairs_Å": {"Ca–Si": 3.05, "Ca–Ca": 3.56}, "lowest_mixture_of_other_formulas": [{"formula": "Ca2SiO3(OH)2", "space_group": "Pbca", "share_of_atoms": 0.476, "formation_energy_eV_per_atom": -2.654, "structure_is_from": "the Materials Project"}, {"formula": "Ca2Si2O5(OH)2·H2O", "space_group": "Fdd2", "share_of_atoms": 0.381, "formation_energy_eV_per_atom": -2.442, "structure_is_from": "the Materials Project"}, {"formula": "H2O", "space_group": "Cmc2_1", "share_of_atoms": 0.143, "formation_energy_eV_per_atom": -1.045, "structure_is_from": "the Materials Project"}], "energy_above_that_mixture_meV_per_atom": -3}, "measured": ["Measured at an unlisted temperature: a = 16.278 Å, b = 5.632 Å, c = 11.662 Å and β = 126.49° (Malik and Jeffery, Acta Crystallographica B, 1976; COD 9007611). The relaxed volume is 0.8% smaller. In the measured cell, the relaxed fractional coordinates put every atom but H within 0.03 Å of its measured place, and every H within 0.51 Å. A measured place of H is often rough, above all where it was found with X-rays, which hardly see H and put it too near the atom that it is bonded to.", "Measured: density 2.643 g/cm³ (afwillite, calculated from X-ray cell).", "Measured: density 2.62 g/cm³ (afwillite, given as specific gravity).", "Measured: density 2.63 g/cm³ (afwillite).", "Measured on Ca3Si2O7(H2O)3 (phase not stated): formation enthalpy -2.3602 eV/atom (298 K).", "Measured on Ca3Si2O7(H2O)3 (phase not stated): formation enthalpy -1143.2 kcal/mol (single crystal, 298 K).", "Measured on Ca3Si2O7(H2O)3 (phase not stated): formation enthalpy -4782.3 kJ/mol (298 K).", "Measured: volume 10.23 Å³/atom (diffraction)."], "notes_on_the_results": {"notes": ["DFT reaches this structure both by itself and after a learned potential has taken the relaxation's first steps. No distortion of lower symmetry was looked for, except any that an order of spins or orbitals brings, so the crystal may be unstable against one.", "Through its 7 O, Ca1 shares edges with 4 Ca and 1 Si, and corners with 1 Ca and 4 Si. Through its 7 O, Ca2 shares edges with 5 Ca and 1 Si, and corners with 1 Ca and 3 Si. Through its 7 O, Ca3 shares edges with 5 Ca and 1 Si, and corners with 4 Si. Through its 4 O, Si1 shares edges with 2 Ca, and corners with 5 Ca. Through its 4 O, Si2 shares an edge with 1 Ca, and corners with 6 Ca.", "The formation energy is relative to fcc Ca, H₂ molecules, diamond Si and O₂ molecules.", "The relaxed crystal is itself among the listed phases, one from the Materials Project, and the Materials Project or the COD lists a sample in its space group.", "No moments survive from a start with parallel spins.", "The band gap is indirect, from the zone-boundary point k = (1, 0, 0) to Γ. The least direct gap lies at Γ. Here k is in the reciprocal axes of the conventional cell."]}, "run_times": {"relaxation_and_ground_state": ["The learned potential PET-MAD, first guess at the structure, which DFT may not use (42 atoms): 19 s on 4 vCPUs (Intel Xeon).", "r²SCAN single point, 3 runs (42 atoms): from 16 s (24 k-points, spin-polarised) to 26 s (108 k-points) on 16 vCPUs (AMD EPYC), summing to 58 s.", "r²SCAN relaxation, 2 runs (42 atoms, 24 k-points, 6 steps): 17 to 19 s each on 16 vCPUs (AMD EPYC).", "r²SCAN single point with band energies, 2 runs (42 atoms, 24 k-points): 14 s (bands at 10 k-points) and 33 s (bands at 65 k-points) on 16 vCPUs (AMD EPYC).", "Together these used 39 vCPU-minutes."]}}